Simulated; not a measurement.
{"formula": "BP", "space_group": "F-43m", "property": "an insulator's quasiparticle gap, with spin–orbit coupling", "method": {"name": "G₀W₀ with spin–orbit coupling, starting from the crystal as relaxed in r²SCAN", "program": "dft", "run_in": "G₀W₀ from r²SCAN", "as_run": ["G₀W₀ from r²SCAN, by the DFT code, on the structure that r²SCAN relaxed in the DFT code, with the screening's full dependence on frequency and without phonons."], "in_general": "One step of many-body perturbation theory corrects the band edges, usually r²SCAN's. With elements beyond Ni, each then moves as spin–orbit coupling moves it in r²SCAN. Excitons and phonons are left out. On 23 heavy-atom crystals it missed measured gaps by 0.2 eV on average and 0.9 at worst, mostly too wide. Beyond those, CsF's was 0.8 too narrow. Copper's filled d levels make gaps about 1 eV too narrow, probably partly because our basis is incomplete. The DFT code calculates the quasiparticle levels, and r²SCAN's with and without the coupling. Our own scripts extrapolate the first in plane waves and k-points, interpolate them onto the crystal's denser bands, and add the coupling's effect.", "caveats": ["No parameter was fitted to measurement, but r²SCAN is G₀W₀'s usual start here because it came nearest to measured gaps in tests, which may have included this crystal."]}, "notes": ["G₀W₀ from r²SCAN, by the DFT code, on the structure that r²SCAN relaxed in the DFT code, with the screening's full dependence on frequency and without phonons."], "caution": "Some of these results are doubtful; see the notes after them.", "structure": {"cell": {"a": 4.537}, "sites": [["B", "4a", 0, 0, 0], ["P", "4c", 0.25, 0.25, 0.25]], "relaxed_in": "r²SCAN", "starting_structure": "a measured one from the Crystallography Open Database"}, "values": {"band_gap_by_G₀W₀_in_eV": 2.15, "least_direct_gap_by_G₀W₀_in_eV": 4.52, "excess_of_the_least_direct_gap_over_the_band_gap_by_G₀W₀_in_eV": 2.37}, "notes_on_the_results": {"notes": ["Band gap by G₀W₀: 2.15 eV, indirect, from Γ to a point near k = (0.83, 0, 0). The least direct gap is 4.52 eV, at Γ. Here k is in the reciprocal axes of the conventional cell. No atom is heavy enough for spin–orbit coupling to matter, so it wasn't calculated.", "In r²SCAN, G₀W₀'s two edge states lie 1.41 eV apart. With bare exact exchange in place of r²SCAN's exchange and correlation they would lie 7.1 eV apart, so screening takes back 5.0 eV. The quasiparticles' weights Z are 0.80 at the top and 0.81 at the bottom.", "Convergence: 512 k-points, with the screening and the empty bands cut off at 100 eV, give an unconverged 1.94 eV. Extrapolating the mesh, from 216 and 512 points, changes that by +0.01 eV. Extrapolating the basis, by runs with harder PAW files and cutoffs of up to 600 eV on a coarser mesh, changes it by +0.20 eV. An edge lies between the mesh's points, where the correction is interpolated. The numerical error is about ±0.06 eV, mostly from the basis."], "on_the_method": {"caveats": ["An edge lies between the mesh's points, where the correction is interpolated. The numerical error is about ±0.06 eV, mostly from the basis."], "uncertainty_of_the_calculation": {"band gap": "0.06 eV"}}}, "run_times": {"this_calculation": ["G₀W₀@r²SCAN quasiparticle energies with their ground state, 6 runs (2 atoms): from 2 s (16 k-points, 57 bands, 100 eV screening cutoff) to 27 s (16 k-points, 783 bands, 600 eV screening cutoff) on 4 vCPUs (Intel Xeon), summing to 80 s.", "r²SCAN single point with band energies (2 atoms, 7×7×7 k-mesh, bands at 38 k-points): 1 s on 4 vCPUs (Intel Xeon).", "Together these used 5.4 vCPU-minutes."]}}